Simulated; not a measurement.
{"formula": "Ti3Mo2Au", "space_group": "P4/mmm", "property": "Bader charges", "method": {"name": "r²SCAN, with Bader's analysis of the density", "program": "our DFT code", "known_error": "In our tests on over 100 crystals, our DFT code's and VASP's mean charges of an element differed by 0.01 e in the median, and by about 0.3 e at most, in perchlorates, where our DFT code's match a calculation with all the electrons."}, "notes": ["Sites are numbered by element in the order of the structure's list, and are given only where an element's atoms differ by 0.05 e or more.", "A Bader charge is not an oxidation state: in a salt it's usually smaller, and in an alloy it also counts how the atoms share the space.", "Our own script averages the atoms' charges, and gives any maximum of the density on a bond between two like atoms of a non-metal or metalloid to those atoms.", "Electrons between the atoms, as in an electride, count as an atom's unless the density has a maximum there.", "The values leave out spin–orbit coupling."], "values": {"mean_charges_e": {"Ti": 1.19, "Mo": -1.09, "Au": -1.38}, "charges_of_unlike_sites_e": {"Ti1": 1.13, "Ti2": 1.21}, "mean_basin_volumes_Å3": {"Ti": 10.5, "Mo": 20.9, "Au": 23.4}}, "structure": {"cell": {"a": 3.204, "c": 9.413}, "sites": [["Ti", "1a", 0, 0, 0], ["Ti", "2g", 0, 0, 0.3178], ["Mo", "2h", 0.5, 0.5, 0.1686], ["Au", "1d", 0.5, 0.5, 0.5]], "relaxed_in": "r²SCAN", "starting_structure": "a calculated one from the Alexandria database"}, "ground_state": {"method": "r²SCAN", "program": "our DFT code", "energy_above_hull_meV_per_atom": 43, "magnetic_order": "none"}, "run_times": {"this_property": ["Our DFT code, r²SCAN single point with Bader charges (6 atoms, 968 k-points): 10 s on 4 vCPUs (AMD EPYC)."]}}